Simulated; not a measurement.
{"subject": "A step of wet etching: the Si–Si bond of SiH(SiH₃)₂–SiH₃, attacked in water by HF₂⁻, with no further water molecules", "context": "The cluster is a free molecule that stands for one site of silicon, with no lattice to hold it. The etchant is met in buffered and dilute HF. Clusters and etchants are crossed systematically, so this needn't be a workable etch, and one step's rate isn't a film's etch rate.", "cluster_smiles": "[SiH3][SiH:1]([SiH3])[SiH3:2]", "etchant_smiles": "[F-:3].F", "numbered_atoms": "1 is the centre, 2 leaves it, and 3 or an atom like it attacks. Protons on N, O, S and halogens are free to move, so the names are of the starting forms.", "total_charge": -1, "method": {"search": "A learned potential (OrbMol-v2), with a correction for the solvent that we fitted to DFT, searched at random for the complexes, intermediates and saddles, with protons passing directly or by way of the other molecules. It kept only paths on which the named etchant breaks the named bond, though a water may bind the centre too, and which leave the cluster's other bonds whole. So an attack by another of the molecules, on another bond or on a capping group may be faster. Most of that search ran on a quicker network that we taught to copy the potential, which then refined the lowest. All structures are closed shells, so no path by way of radicals, or of the solid's own electrons and holes, was searched.", "structures_and_vibrations": "B3LYP-D4 in PySCF, in a C-PCM continuum of water with SMD's radii (but at least 2 Å for metals), then converged the lowest candidates, followed each saddle downhill to both its ends by relaxations in short steps, and gave the vibrations, by differences of its forces. Its basis is def2-SVP on H to F, and def2-TZVP on heavier atoms without the main groups' f functions, with diffuse functions on N, chalcogens and halogens. Every structure, vibration and energy here is from DFT or beyond. ", "energies": "Final energies are single points by PySCF, in the def2-TZVPD basis with density fitting, in SMD's continuum of water at 25 °C, with SMD18's radii for Br and I and at least 2 Å for each metal. Elements past Kr have def2's scalar-relativistic core potentials, and there is no other relativity, no spin–orbit coupling and no counterpoise correction. The second continuum is C-PCM, with 1.2 times the van der Waals radii (1.32 Å for H, and at least 2.4 Å for metals) and no surface tensions. The values in a vacuum are on the same structures. There most ions with two or more negative charges don't bind their last electrons, which only the basis holds in. CCSD(T) is a composite estimate of its basis limit in a vacuum, with ωB97M-V's solvation energy added: Hartree–Fock in quadruple zeta, MP2's correlation extrapolated from triple and quadruple zeta (both by PySCF), and Psi4's DLPNO-CCSD(T) less its local MP2 in triple zeta, with its normal cut-offs, but for a tight one on pairs and looser ones on triples. The bases are jun-cc-pV(n+d)Z for H, B to F and Al to Cl, cc-pwCVnZ for the d block, and aug-cc-pwCVnZ less its highest diffuse shell for the heavier p block, with core potentials from Cu on. The d block's outer cores and the heavier p block's d shells are correlated, and other cores are frozen. On 14 small reactions of ours, the local approximation was 0.014 eV (0.6% of their mean size) from canonical CCSD(T) on average, and at most 0.04 eV (3%), and bound every complex a little too weakly.", "charges_and_bond_orders": "Charges, Wiberg's bond orders (both in intrinsic atomic orbitals) and frontier levels are ωB97M-V's in SMD. Atoms are numbered by their lines in that point's own structure, and angles are in degrees.", "free_energies": "A free energy adds to each method's energy the zero-point and thermal terms of a rigid rotor and harmonic oscillator, with Grimme's free-rotor entropy for soft modes, at 1 mol/L. Each state is the lowest arrangement that was found for it, with no symmetry number or entropy of conformers, so values are for one bond. Changes of conformer and of hydrogen bonds, the moves of protons away from an intermediate's centre or within the reactants' and products' complexes, and a metal's uptake of water are all taken to be fast.", "barriers_and_rates": "The barrier is the largest rise in free energy along the path, from the separate reactants, their complex, or any intermediate that is reached before that rise's top. B3LYP-D4, with estimated thermal terms, judges which minima off the path are so reached. But where such a minimum seemed deep enough to raise the barrier, and its way in lay within about 30 kJ/mol of that top, ωB97M-V at 25 °C settles it for all methods. Every method's barrier is along the path that is lowest by ωB97M-V, which needn't be its own lowest. Rates are Eyring's, with no tunnelling or recrossing. The continuum is that of pure water at 25 °C at every temperature, which is a rough stand-in for a hot or concentrated bath, and its own entropy is counted in the energy. Bringing molecules together costs a gas's entropy here, so a barrier from the separate reactants probably grows too fast with temperature, by roughly 15 kJ/mol in 100 K, and these rates give no reliable activation energy."}, "known_errors": "These calculations missed their check against measurements, in every method. On 31 measured rates of molecules in water, ωB97M-V's barriers are 13 kJ/mol (17%) off on average, which is over a hundredfold in rate. It orders 49 of 53 clearly different pairs of molecules' rates rightly, but its differences are about as far off as the measured ones are large. Against 19 etch rates of Si, Ge and their compounds, each taken as one site's barrier, it's 27 kJ/mol (30%) off, and orders only 16 of 21 clear pairs rightly, so it doesn't predict selectivities. Its 22 activation energies are 30 kJ/mol (51%) too low on average. No molecule tested an oxidation, fluoride's attack on Si, or any bond of Si or Ge but Si–O, and nothing tested HfO₂, ZrO₂, a low-k film or any III–V compound but AlN. For Si–Si and Si–H bonds, ωB97M-V's barriers are 4 kJ/mol (5%) off on average against five etch rates of silicon, in baths with no oxidant. The continuum alone hydrates a small ion too weakly, so with few waters the separate reactants lie too high, by tens of kJ/mol where there are none, and the levels above them are too low. The barrier can still be much higher, with so little water to carry a proton or hydrate the group that leaves. In our own tests, three new searches in place of the one, with an earlier and less thorough way of following them up, moved 102 barriers by 4 kJ/mol (6%) on average, 13 of them by over 10, and by at most 26. Converging and vibrating the structures again in a triple-zeta basis on every atom moved 21 smaller cases' barriers by 1.2 kJ/mol (1.4%) on average, and by at most 4. The forces leave out the grid's response. Adding it, on a finer grid, moved 34 structures' free energies by 0.3 kJ/mol on average (0.4% of a typical barrier), and by at most 3.", "separate_reactants": {"about": "The zero of every level is the cluster alone at 1 mol/L, and the etchant together with its waters at 1 mol/L, each in the continuum.", "cluster": {"centre": "Si2", "centre's_charge": -0.0, "centre's_neighbours": [{"atoms": "Si2–Si4", "group": "SiH₃, which leaves", "length_ang": 2.346, "bond_order": 1.0, "charge": 0.41}, {"atoms": "Si2–Si1", "group": "SiH₃", "length_ang": 2.346, "bond_order": 1.0, "charge": 0.41, "angle_from_the_leaving_atom": 110}, {"atoms": "Si2–Si3", "group": "SiH₃", "length_ang": 2.346, "bond_order": 1.0, "charge": 0.41, "angle_from_the_leaving_atom": 110}, {"atoms": "Si2–H8", "group": "H", "length_ang": 1.491, "bond_order": 0.96, "charge": -0.09, "angle_from_the_leaving_atom": 109}], "highest_filled_eV": -9.767, "lowest_empty_eV": 1.078}, "etchant_with_its_waters": {"molecules": "HF₂⁻", "highest_filled_eV": -11.583}}, "mechanism": "direct: no adduct of the new group was found to lie on the path", "lowest_path_found": [{"point": "the reactants' complex", "molecules": "Si₄H₁₀ + HF₂⁻", "free_energy_at_25_C_kJ_per_mol": {"ωB97M-V": 23.1, "PBE0-D3(BJ)": 32.2, "r²SCAN-D4": 24.3, "LC-ωPBE-D3(BJ)": 30.9, "CCSD(T)": 28.5, "ωB97M-V in C-PCM": 25.0}, "energy_without_thermal_terms_by_ωB97M-V_kJ_per_mol": -16.8, "centre": "Si2", "centre's_charge": 0.03, "centre's_neighbours": [{"atoms": "Si2–Si4", "group": "SiH₃, which leaves", "length_ang": 2.344, "bond_order": 1.0, "charge": 0.43}, {"atoms": "Si2–Si1", "group": "SiH₃", "length_ang": 2.345, "bond_order": 1.0, "charge": 0.43, "angle_from_the_leaving_atom": 110}, {"atoms": "Si2–Si3", "group": "SiH₃", "length_ang": 2.344, "bond_order": 1.0, "charge": 0.43, "angle_from_the_leaving_atom": 111}, {"atoms": "Si2–H10", "group": "H", "length_ang": 1.496, "bond_order": 0.94, "charge": -0.12, "angle_from_the_leaving_atom": 109}]}, {"point": "saddle 1", "what": "Between the two ends of its descents, Si2–F5 forms and Si2–Si4 breaks.", "unstable_mode_per_cm": "97i", "that_mode_mostly_changes": ["Si2–Si4"], "free_energy_at_25_C_kJ_per_mol": {"ωB97M-V": 83.5, "PBE0-D3(BJ)": 91.9, "r²SCAN-D4": 87.1, "LC-ωPBE-D3(BJ)": 105.4, "CCSD(T)": 92.0, "ωB97M-V in C-PCM": 84.3}, "energy_without_thermal_terms_by_ωB97M-V_kJ_per_mol": 43.2, "centre": "Si2", "centre's_charge": 0.53, "centre's_neighbours": [{"atoms": "Si2–Si4", "group": "SiH₃, which leaves", "length_ang": 2.831, "bond_order": 0.51, "charge": -0.06}, {"atoms": "Si2–Si1", "group": "SiH₃", "length_ang": 2.344, "bond_order": 0.96, "charge": 0.36, "angle_from_the_leaving_atom": 80}, {"atoms": "Si2–Si3", "group": "SiH₃", "length_ang": 2.334, "bond_order": 0.98, "charge": 0.35, "angle_from_the_leaving_atom": 81}, {"atoms": "Si2–F5", "group": "F", "length_ang": 1.736, "bond_order": 0.4, "charge": -0.68, "hydrogen_bonds_accepted": 0, "angle_from_the_leaving_atom": 177}, {"atoms": "Si2–H10", "group": "H", "length_ang": 1.486, "bond_order": 0.9, "charge": -0.16, "angle_from_the_leaving_atom": 88}]}, {"point": "intermediate 1", "what": "an intermediate with the bond broken and a new group on the centre", "molecules": "Si₃H₇F + SiH₃⁻ + HF", "free_energy_at_25_C_kJ_per_mol": {"ωB97M-V": 78.0, "PBE0-D3(BJ)": 89.0, "r²SCAN-D4": 81.3, "LC-ωPBE-D3(BJ)": 98.7, "CCSD(T)": 91.5, "ωB97M-V in C-PCM": 80.3}, "energy_without_thermal_terms_by_ωB97M-V_kJ_per_mol": 51.5, "centre": "Si2", "centre's_charge": 0.7, "centre's_neighbours": [{"atoms": "Si2–Si4", "group": "SiH₃, which leaves", "length_ang": 3.685, "bond_order": 0.05, "charge": 0.0}, {"atoms": "Si2–Si1", "group": "SiH₃", "length_ang": 2.353, "bond_order": 0.97, "charge": 0.37, "angle_from_the_leaving_atom": 80}, {"atoms": "Si2–Si3", "group": "SiH₃", "length_ang": 2.353, "bond_order": 0.97, "charge": 0.37, "angle_from_the_leaving_atom": 79}, {"atoms": "Si2–F5", "group": "F", "length_ang": 1.664, "bond_order": 0.56, "charge": -0.61, "hydrogen_bonds_accepted": 0, "angle_from_the_leaving_atom": 169}, {"atoms": "Si2–H10", "group": "H", "length_ang": 1.482, "bond_order": 0.92, "charge": -0.14, "angle_from_the_leaving_atom": 66}]}, {"point": "saddle 2", "what": "Between the two ends of its descents, H17 moves from F5 to Si4.", "unstable_mode_per_cm": "415i", "that_mode_mostly_changes": ["F5–H17", "Si4–H17"], "free_energy_at_25_C_kJ_per_mol": {"ωB97M-V": 78.2, "PBE0-D3(BJ)": 89.1, "r²SCAN-D4": 80.3, "LC-ωPBE-D3(BJ)": 98.2, "CCSD(T)": 92.3, "ωB97M-V in C-PCM": 80.6}, "energy_without_thermal_terms_by_ωB97M-V_kJ_per_mol": 53.0, "centre": "Si2", "centre's_charge": 0.7, "centre's_neighbours": [{"atoms": "Si2–Si4", "group": "SiH₃, which leaves", "length_ang": 3.717, "bond_order": 0.04, "charge": 0.05}, {"atoms": "Si2–Si1", "group": "SiH₃", "length_ang": 2.354, "bond_order": 0.97, "charge": 0.37, "angle_from_the_leaving_atom": 80}, {"atoms": "Si2–Si3", "group": "SiH₃", "length_ang": 2.354, "bond_order": 0.97, "charge": 0.37, "angle_from_the_leaving_atom": 78}, {"atoms": "Si2–F6", "group": "F", "length_ang": 1.663, "bond_order": 0.56, "charge": -0.61, "hydrogen_bonds_accepted": 0, "angle_from_the_leaving_atom": 170}, {"atoms": "Si2–H10", "group": "H", "length_ang": 1.483, "bond_order": 0.92, "charge": -0.14, "angle_from_the_leaving_atom": 67}], "other_changing_bonds": [{"atoms": "Si4–H17", "length_ang": 1.852, "bond_order": 0.55}, {"atoms": "F5–H17", "length_ang": 1.149, "bond_order": 0.38}]}, {"point": "the products' complex", "molecules": "Si₃H₇F₂⁻ + SiH₄", "free_energy_at_25_C_kJ_per_mol": {"ωB97M-V": -67.7, "PBE0-D3(BJ)": -30.7, "r²SCAN-D4": -49.8, "LC-ωPBE-D3(BJ)": -42.4, "CCSD(T)": -53.6, "ωB97M-V in C-PCM": -65.0}, "energy_without_thermal_terms_by_ωB97M-V_kJ_per_mol": -106.0, "centre": "Si2", "centre's_charge": 0.84, "centre's_neighbours": [{"atoms": "Si2–Si4", "group": "SiH₄, which leaves", "length_ang": 4.507, "bond_order": 0, "charge": 0.57}, {"atoms": "Si2–Si1", "group": "SiH₃", "length_ang": 2.356, "bond_order": 0.94, "charge": 0.31}, {"atoms": "Si2–Si3", "group": "SiH₃", "length_ang": 2.356, "bond_order": 0.94, "charge": 0.31}, {"atoms": "Si2–F5", "group": "F", "length_ang": 1.812, "bond_order": 0.39, "charge": -0.7, "hydrogen_bonds_accepted": 0}, {"atoms": "Si2–F6", "group": "F", "length_ang": 1.781, "bond_order": 0.41, "charge": -0.69, "hydrogen_bonds_accepted": 0}, {"atoms": "Si2–H10", "group": "H", "length_ang": 1.492, "bond_order": 0.9, "charge": -0.19}]}], "barrier": {"at_25_C_kJ_per_mol": {"ωB97M-V": 83.5, "PBE0-D3(BJ)": 91.9, "r²SCAN-D4": 87.1, "LC-ωPBE-D3(BJ)": 105.4, "CCSD(T)": 92.3, "ωB97M-V in C-PCM": 84.3}, "range_over_the_methods_kJ_per_mol": 21.9, "that_range_as_percent_of_ωB97M-V's_barrier": 26, "by_ωB97M-V_it_runs": "from the separate reactants to saddle 1", "its_parts_by_ωB97M-V_kJ_per_mol": {"energy_in_a_vacuum": -76.2, "the_continuum": 119.3, "zero_point_energy": 3.3, "thermal_enthalpy": 2.5, "minus_T_times_entropy": 34.6}, "the_same_rise_by_the_structures'_B3LYP-D4_kJ_per_mol": 114.4}, "rates": [{"celsius": 25, "barrier_by_ωB97M-V_kJ_per_mol": 83.5, "log10_of_the_rate_per_second_with_1_mol_per_L_of_etchant": {"ωB97M-V": -1.8, "PBE0-D3(BJ)": -3.3, "r²SCAN-D4": -2.5, "LC-ωPBE-D3(BJ)": -5.7, "CCSD(T)": -3.4, "ωB97M-V in C-PCM": -2.0}, "log10_of_the_dilute_rate_constant_from_the_separate_reactants_by_ωB97M-V_L_per_mol_s": -1.8}, {"celsius": 80, "barrier_by_ωB97M-V_kJ_per_mol": 89.8, "log10_of_the_rate_per_second_with_1_mol_per_L_of_etchant": {"ωB97M-V": -0.4, "PBE0-D3(BJ)": -1.7, "r²SCAN-D4": -0.9, "LC-ωPBE-D3(BJ)": -3.7, "CCSD(T)": -1.7, "ωB97M-V in C-PCM": -0.5}}], "another_path": {"mechanism": "associative: the centre takes a new group, and the bond breaks afterwards", "points": ["the reactants' complex", {"point": "saddle 3", "what": "Between the two ends of its descents, Si2–F6 forms.", "unstable_mode_per_cm": "77i", "that_mode_mostly_changes": ["Si2–F6"], "free_energy_at_25_C_kJ_per_mol": {"ωB97M-V": 75.2, "PBE0-D3(BJ)": 83.8, "r²SCAN-D4": 79.9, "LC-ωPBE-D3(BJ)": 95.0, "CCSD(T)": 81.0, "ωB97M-V in C-PCM": 77.2}, "energy_without_thermal_terms_by_ωB97M-V_kJ_per_mol": 37.1, "centre": "Si2", "centre's_charge": 0.45, "centre's_neighbours": [{"atoms": "Si2–Si4", "group": "SiH₃, which leaves", "length_ang": 2.337, "bond_order": 0.96, "charge": 0.35}, {"atoms": "Si2–Si1", "group": "SiH₃", "length_ang": 2.526, "bond_order": 0.74, "charge": 0.13, "angle_from_the_leaving_atom": 88}, {"atoms": "Si2–Si3", "group": "SiH₃", "length_ang": 2.341, "bond_order": 0.96, "charge": 0.33, "angle_from_the_leaving_atom": 116}, {"atoms": "Si2–F6", "group": "F", "length_ang": 1.793, "bond_order": 0.33, "charge": -0.71, "hydrogen_bonds_accepted": 0, "angle_from_the_leaving_atom": 94}, {"atoms": "Si2–H10", "group": "H", "length_ang": 1.496, "bond_order": 0.89, "charge": -0.16, "angle_from_the_leaving_atom": 122}]}, {"point": "intermediate 2", "what": "an adduct", "molecules": "Si₄H₁₀F⁻ + HF", "free_energy_at_25_C_kJ_per_mol": {"ωB97M-V": 52.2, "PBE0-D3(BJ)": 54.5, "r²SCAN-D4": 46.6, "LC-ωPBE-D3(BJ)": 64.6, "CCSD(T)": 59.7, "ωB97M-V in C-PCM": 53.2}, "energy_without_thermal_terms_by_ωB97M-V_kJ_per_mol": 17.6, "centre": "Si2", "centre's_charge": 0.41, "centre's_neighbours": [{"atoms": "Si2–Si4", "group": "SiH₃, which leaves", "length_ang": 2.337, "bond_order": 0.96, "charge": 0.37}, {"atoms": "Si2–Si1", "group": "SiH₃", "length_ang": 2.337, "bond_order": 0.96, "charge": 0.37, "angle_from_the_leaving_atom": 118}, {"atoms": "Si2–Si3", "group": "SiH₃", "length_ang": 2.337, "bond_order": 0.96, "charge": 0.37, "angle_from_the_leaving_atom": 118}, {"atoms": "Si2–F5", "group": "F", "length_ang": 1.754, "bond_order": 0.38, "charge": -0.68, "hydrogen_bonds_accepted": 0, "angle_from_the_leaving_atom": 99}, {"atoms": "Si2–H10", "group": "H", "length_ang": 1.708, "bond_order": 0.47, "charge": -0.32, "angle_from_the_leaving_atom": 82}]}, {"point": "saddle 4", "what": "Between the two ends of its descents, Si2–F5 forms, Si2–Si4 breaks and H17 moves from F5 to Si4.", "unstable_mode_per_cm": "166i", "that_mode_mostly_changes": ["Si2–Si4", "Si4–H17"], "free_energy_at_25_C_kJ_per_mol": {"ωB97M-V": 88.5, "PBE0-D3(BJ)": 97.8, "r²SCAN-D4": 89.8, "LC-ωPBE-D3(BJ)": 109.2, "CCSD(T)": 98.0, "ωB97M-V in C-PCM": 89.5}, "energy_without_thermal_terms_by_ωB97M-V_kJ_per_mol": 48.9, "centre": "Si2", "centre's_charge": 0.47, "centre's_neighbours": [{"atoms": "Si2–Si4", "group": "SiH₃, which leaves", "length_ang": 2.652, "bond_order": 0.63, "charge": 0.03}, {"atoms": "Si2–Si1", "group": "SiH₃", "length_ang": 2.351, "bond_order": 0.96, "charge": 0.36, "angle_from_the_leaving_atom": 95}, {"atoms": "Si2–Si3", "group": "SiH₃", "length_ang": 2.351, "bond_order": 0.96, "charge": 0.36, "angle_from_the_leaving_atom": 95}, {"atoms": "Si2–F5", "group": "FH", "length_ang": 3.421, "bond_order": 0, "charge": -0.5, "hydrogen_bonds_accepted": 0, "angle_from_the_leaving_atom": 63}, {"atoms": "Si2–F6", "group": "F", "length_ang": 1.776, "bond_order": 0.36, "charge": -0.69, "hydrogen_bonds_accepted": 0, "angle_from_the_leaving_atom": 168}, {"atoms": "Si2–H10", "group": "H", "length_ang": 1.493, "bond_order": 0.88, "charge": -0.15, "angle_from_the_leaving_atom": 76}], "other_changing_bonds": [{"atoms": "Si4–H17", "length_ang": 2.293, "bond_order": 0.09}, {"atoms": "F5–H17", "length_ang": 0.958, "bond_order": 0.69}]}, "the products' complex"], "barrier_at_25_C_kJ_per_mol": {"ωB97M-V": 88.5, "PBE0-D3(BJ)": 97.8, "r²SCAN-D4": 89.8, "LC-ωPBE-D3(BJ)": 109.2, "CCSD(T)": 98.0, "ωB97M-V in C-PCM": 89.5}}, "net_reaction": {"about": "That bond's reaction with the neutral reagent, between separate molecules in the continuum with no explicit water, each at 1 mol/L but for water, which is pure. Against eight measured equilibria, ωB97M-V's net reactions are 28 kJ/mol (109%) too favourable for the four in which HF replaces a borate's OH, and 6 (47%) off on average for the rest. Against the NBS tables (Wagman et al., J. Phys. Chem. Ref. Data 11, Suppl. 2, 1982), ωB97M-V in SMD hydrates a lone HF 14 kJ/mol (43%) too weakly, and a water 4 kJ/mol (16%) too strongly, which by itself makes the side with HF too high.", "smiles": "F + [SiH3][SiH]([SiH3])[SiH3] >> F[SiH]([SiH3])[SiH3] + [SiH4]", "free_energy_at_25_C_kJ_per_mol": {"ωB97M-V": -92.4, "PBE0-D3(BJ)": -68.5, "r²SCAN-D4": -85.0, "LC-ωPBE-D3(BJ)": -76.4, "CCSD(T)": -84.6, "ωB97M-V in C-PCM": -93.7}, "energy_without_thermal_terms_by_ωB97M-V_kJ_per_mol": -83.6}, "other_saddles_or_held_points": {"about": "These are the structures' own B3LYP-D4 energies, with no thermal terms, above the reactants' complex. None is on the paths above.", "list": [{"between": ["the reactants' complex", "the products' complex"], "is_a_saddle": true, "energy_kJ_per_mol": 128.1, "changing_bonds_ang": ["Si–Si 2.76", "Si–H 2.49", "F–H 0.95"]}]}, "starts_in_the_search": 11359, "doubts": ["Some of these results are doubtful; see the notes after them."], "series": ["Si–SiH₃, with H or SiH₃ on the centre, in which what changes is the number of SiH₃ groups on the centre", "SiH–SiH₃, with SiH₃ or GeH₃ on the centre, in which what changes is the number of GeH₃ groups on the centre", "MH with three M′H₃ groups, one of which leaves, in which what changes is the elements M and M′", "SiH–SiH₃, with SiH₃ or OSiH₃ on the centre, in which what changes is the number of OSiH₃ groups on the centre", "SiH(SiH₃)₂–SiH₃ with each etchant"], "structures_ang": {"the separate cluster": ["Si -0.854 -2.035 -0.219", "Si -0.554 0.232 0.304", "Si -0.176 1.452 -1.663", "Si 1.281 0.477 1.745", "H 0.366 -2.557 -0.890", "H -1.093 -2.835 1.012", "H -2.010 -2.222 -1.136", "H -1.780 0.748 0.977", "H 1.048 0.942 -2.337", "H 0.017 2.896 -1.365", "H -1.322 1.314 -2.602", "H 1.491 1.907 2.096", "H 1.077 -0.292 3.001", "H 2.510 -0.028 1.078"], "the reactants' complex": ["Si 1.930 0.933 -1.110", "Si 0.946 -0.553 0.415", "Si -0.512 -2.018 -0.692", "Si -0.191 0.631 2.088", "F -3.410 1.013 -0.525", "F -1.145 0.969 -0.823", "H 3.414 0.778 -1.117", "H 1.641 2.348 -0.758", "H 1.459 0.685 -2.498", "H 2.032 -1.358 1.056", "H -0.559 -1.745 -2.152", "H -1.892 -1.932 -0.148", "H -0.067 -3.433 -0.529", "H 0.406 0.363 3.429", "H -0.118 2.099 1.865", "H -1.621 0.234 2.163", "H -2.313 0.986 -0.664"], "saddle 1": ["Si -1.686 -1.700 -0.240", "Si -1.015 0.505 0.189", "Si 0.227 1.670 -1.407", "Si 1.460 -0.833 0.502", "F -2.557 1.258 -0.072", "F 1.434 1.688 2.507", "H -1.153 -2.676 0.750", "H -1.218 -2.121 -1.588", "H -3.173 -1.838 -0.232", "H -0.910 0.920 1.611", "H 1.230 2.551 -0.746", "H 0.970 0.720 -2.280", "H -0.588 2.541 -2.307", "H 1.686 -1.686 1.730", "H 1.439 -1.872 -0.591", "H 2.829 -0.222 0.294", "H 1.025 1.097 1.880"], "intermediate 1": ["Si -0.715 -0.087 2.262", "Si -1.379 -1.015 0.205", "Si 0.354 -2.069 -0.989", "Si 0.536 1.897 -0.989", "F -2.472 -2.213 0.580", "F 3.407 2.785 -1.002", "H 0.761 -0.161 2.410", "H -1.333 -0.847 3.385", "H -1.136 1.333 2.376", "H -2.177 -0.083 -0.626", "H 0.084 -3.530 -1.101", "H 0.482 -1.512 -2.360", "H 1.646 -1.891 -0.278", "H -0.512 2.763 -0.327", "H 0.265 0.586 -0.253", "H -0.154 1.587 -2.297", "H 2.345 2.457 -0.997"], "saddle 2": ["Si 1.182 0.496 1.864", "Si -0.869 -0.523 1.318", "Si -2.316 0.821 0.036", "Si 0.781 -0.542 -2.013", "F 3.737 -1.043 -2.142", "F -1.649 -0.787 2.763", "H 1.243 0.761 3.328", "H 2.327 -0.377 1.499", "H 1.320 1.791 1.149", "H -0.706 -1.892 0.773", "H -2.795 0.104 -1.173", "H -3.503 1.200 0.854", "H -1.627 2.067 -0.384", "H -0.180 -1.672 -2.297", "H 0.279 -0.120 -0.636", "H 0.172 0.568 -2.839", "H 2.605 -0.852 -2.100"], "the products' complex": ["Si 1.932 0.703 -0.713", "Si 0.143 -0.410 -1.766", "Si -1.324 -1.745 -0.495", "Si -0.643 1.217 2.363", "F 1.221 -1.857 -1.926", "F -0.921 1.015 -1.668", "H 2.581 -0.151 0.323", "H 1.559 1.982 -0.040", "H 3.009 1.045 -1.692", "H 0.022 -0.382 -3.253", "H -2.008 -2.762 -1.352", "H -2.406 -0.993 0.206", "H -0.596 -2.522 0.551", "H -1.615 0.753 3.384", "H -1.354 1.993 1.320", "H 0.018 0.042 1.749", "H 0.380 2.074 3.011"], "saddle 3": ["Si 0.118 -2.080 1.143", "Si 0.742 -0.132 -0.339", "Si -0.726 -0.989 -1.950", "Si -0.209 1.274 1.267", "F 0.739 4.334 -0.874", "F 1.320 1.227 -1.356", "H -1.309 -2.292 1.574", "H 0.867 -2.087 2.450", "H 0.488 -3.413 0.547", "H 2.147 -0.631 -0.213", "H -2.090 -1.114 -1.360", "H -0.321 -2.363 -2.369", "H -0.875 -0.195 -3.207", "H -1.649 0.948 1.468", "H -0.180 2.745 0.950", "H 0.454 1.158 2.598", "H 0.484 3.609 -0.329"], "intermediate 2": ["Si -1.089 -1.200 1.677", "Si 0.543 -0.048 0.463", "Si 0.419 2.286 0.433", "Si 1.475 -1.118 -1.394", "F 1.890 -0.231 1.573", "F -2.387 0.055 -2.145", "H -0.650 -1.766 2.988", "H -1.619 -2.339 0.875", "H -2.245 -0.302 1.964", "H -0.768 0.143 -0.615", "H -0.932 2.734 0.879", "H 1.412 3.004 1.287", "H 0.603 2.794 -0.957", "H 0.620 -2.267 -1.810", "H 2.856 -1.654 -1.209", "H 1.529 -0.182 -2.555", "H -1.656 0.091 -1.456"], "saddle 4": ["Si 1.589 0.527 1.564", "Si 0.016 -0.901 0.557", "Si -2.247 -0.330 0.274", "Si 0.705 -0.282 -1.928", "F -0.382 2.360 -0.395", "F -0.344 -1.653 2.125", "H 2.543 -0.260 2.399", "H 2.404 1.334 0.615", "H 0.908 1.481 2.486", "H 0.500 -2.187 -0.027", "H -2.593 0.222 -1.064", "H -3.115 -1.525 0.491", "H -2.659 0.680 1.290", "H -0.072 -1.235 -2.796", "H 0.695 0.983 -2.762", "H 2.131 -0.740 -2.072", "H -0.080 1.526 -0.757"]}, "notes_on_the_results": {"doubts": ["The structures' own method gives a barrier 31 kJ/mol higher, so ωB97M-V's own saddle may lie elsewhere."]}, "run_times": ["search by a learned potential (OrbMol-v2) plus a model of solvation, 3 runs (11 to 17 atoms): 21 to 846 s each on 16 vCPUs (AMD EPYC, Intel Xeon).", "convergence of saddles, with the descents to their ends, by B3LYP-D4 in C-PCM water, in PySCF, 5 runs (17 atoms): 211 to 1,318 s each on 8 vCPUs (AMD EPYC, Intel Xeon).", "relaxation of the lowest candidates by B3LYP-D4 in C-PCM water, in PySCF, 4 runs (17 atoms): 159 to 248 s each on 8 vCPUs (AMD EPYC).", "vibrations by B3LYP-D4 in C-PCM water, in PySCF, 10 runs (14 to 17 atoms): 98 to 214 s each on 16 vCPUs (AMD EPYC, Intel Xeon).", "def2-TZVPD single points in PySCF, in four functionals in SMD water, and in ωB97M-V also in C-PCM and a vacuum, 14 runs (2 to 17 atoms): 11 to 350 s each on 4 vCPUs (AMD EPYC, Intel Xeon).", "relaxation of the lowest candidates by B3LYP-D4 in C-PCM water, in PySCF, 6 runs (2 to 14 atoms): 12 to 68 s each on 4 vCPUs (AMD EPYC).", "search by a learned potential (OrbMol-v2) plus a model of solvation, 3 runs (2 to 5 atoms): 11 to 16 s each on 4 vCPUs (AMD EPYC).", "vibrations by B3LYP-D4 in C-PCM water, in PySCF, 4 runs (2 to 11 atoms): 6 to 182 s each on 4 vCPUs (AMD EPYC)."]}